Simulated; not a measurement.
{"defect": "F in place of O", "place": "1.9 Å from the electrode's outer plane at interface 2", "stack": "orthorhombic Hf₀.₅Zr₀.₅O₂ between W(001) electrodes with 6.0 more O per nm²", "series": ["F in place of O, in a stack of orthorhombic Hf₀.₅Zr₀.₅O₂ between W(001) electrodes with 6.0 more O per nm², by its depth", "Impurities in place of O at interface 2, in a stack of orthorhombic Hf₀.₅Zr₀.₅O₂ between W(001) electrodes with 6.0 more O per nm², by the element", "F in place of O at the interface, for orthorhombic Hf₀.₅Zr₀.₅O₂ between electrodes, by the electrode"], "model": "The clean cell has 274 atoms and an area of 133 Å², with sides of 11.4 and 11.7 Å. It repeats the electrode and the oxide with no vacuum, so it's a shorted capacitor with two interfaces, whose outer planes of metal are 18.6 Å apart. The electrode is 6 atomic planes of bcc W(001). It's strained by +3.0% and −1.2% in the plane, to fit the oxide, which has r²SCAN's lattice. The oxide has 8 O atoms beyond its formula for each interface. Its interior is polarised across the layers, from interface 2 towards interface 1, and its planes of Hf and Zr alternate. From interface 1 to 2, its planes of 10 cations have 18, 20, 20, 20, 20, 20 and 18 O atoms before, between and after them. The learned potential PET-MAD annealed its faces from 2200 K, with springs that kept the electrode whole and the layers from mixing. r²SCAN took the lowest of 3 such stacks, tried 14 local disturbances on it (none of the last round lowered it by over 0.06 eV), and relaxed its atoms and period. It is one model, and a real interface has many structures. ", "method": "Plane-wave PAW DFT, with waves that fade out about a cutoff of 510 eV and end at 561, a shifted 2×2×1 k-mesh and 0.2 eV of Gaussian smearing, extrapolated to none. The meta-GGA r²SCAN relaxed all the atoms. The screened hybrid HSE06, the meta-GGA LAK and the GGA PBEsol are single points on its structures. Each functional's last run had a search for lower electronic states, and a free spin unless a note says otherwise. A hybrid gives the oxide the widest gap of these, and is the least suited to the metal. The learned potential PET-MAD relaxed 13 starts at this site. r²SCAN relaxed 3 of the resulting forms. Before r²SCAN's lowest form was chosen, another learned potential relaxed 64 distortions of the best so far, and r²SCAN relaxed 3 of the new forms that it gave. The lattice is the clean stack's. Every formation energy includes r²SCAN's step to a 4×4×1 mesh, which is −0.01 eV. The oxide's band edges are its bulk's in the same functional, lined up by the potential at its inner atoms. The cell is neutral, so any charge on the defect comes from the electrodes, whose Fermi level sets it. Every value is for this cell's 7.5 × 10¹³ defects per cm², with no correction to a lone defect. Inside the oxide that density favours smaller charges, lowers a positive defect's levels and raises a negative one's. No value has vibrations or temperature.", "known_errors": "Against 10 measured barriers for electrons, in stacks with stoichiometric interfaces, HSE06 was 1.34 eV off on average (42% of their size), mostly too low. That failed our check, as it did no better between like cases than predicting no change. Against 8 measured barriers for electrons, in stacks with oxidised interfaces, HSE06 was 0.80 eV off on average (25% of their size), mostly too low. That failed our check, as it did no better between like cases than predicting no change. A defect's shift of the barrier had the measured sign in 9 of 9 cases in HSE06, as a median over sites, though 7 of those medians were under 0.1 eV. No formation energy or size of a shift was checked. Where this model's barriers differ from a real gate's, a defect inside the oxide can take another charge there, and its energy differs by about its charge times that. In r²SCAN, doubling the cell's area (at one k-point) lowered the formation energies of charged defects inside the oxide by 0.07 to 0.21 eV in HfO₂ (four cases, averaging 3.5% of their mean size) and by 0.4 to 0.5 eV in SiO₂ (three, 23%). It moved two in amorphous Al₂O₃ by −0.1 and +0.7 eV, the second of which had rebuilt the small cell's glass, and two at an interface by up to 0.06 eV. A harder search, from other random starts, agreed within 0.02 eV in 22 of 23 sampled cases, and lowered one O vacancy in a glass by 1.4 eV (23%). Both used only PET-MAD. Further starts from another learned potential lowered 5 of 50 cases by over 0.1 eV, by a median of 0.4 eV (19%) and up to 4.8, and the method says whether this case had those. No search annealed, so a lower form can still be missed, above all in a glass.", "conventions": "A formation energy exchanges atoms with F₂ molecules and O₂ molecules. Edges and peaks count from the Fermi level, and the near atoms' places from the defect, with z rising through the oxide from interface 1 to 2. The barrier runs from the Fermi level to the oxide's conduction edge. The bands' shift fades towards a far electrode because the two are shorted. The barrier's shift follows that of the bands back to the nearer interface, and a positive one raises the electrode's effective work function. A peak is one in the density of Kohn–Sham states on the oxide's atoms near the defect, between −5 and +2.8 eV, and isn't a charge transition level. An orbital of both spins that lay wholly on those atoms would count as two states.", "the_site_in_the_clean_stack_in_r²SCAN": [{"atom": "O250", "bonds_angstrom": ["Hf 2.09", "W 2.09", "W 2.14"], "bader_charge": -1.29}], "formation_energy_eV": {"HSE06": -0.24, "LAK": -0.24, "r²SCAN": -0.21, "PBEsol": -0.05}, "electron_barrier_of_the_clean_interface_eV": {"HSE06": 2.1, "LAK": 1.74, "r²SCAN": 1.69, "PBEsol": 1.4}, "shift_of_that_barrier_eV": {"HSE06": -0.06, "LAK": -0.05, "r²SCAN": -0.04, "PBEsol": -0.03}, "agreement_of_the_functionals": {"formation_energy": "within 0.05 eV of zero in some, with a spread of 0.19 eV, or 103% of its mean size", "shift_of_the_barrier": "the same sign in all, with a spread of 0.03 eV"}, "relaxed_structure": {"r²SCAN": {"bonds_angstrom": {"F275": {"Hf240": 2.23, "W6": 2.31, "Hf239": 2.45}}, "broken_bonds_angstrom": {"W4–O273": 3.5}, "largest_move_of_a_host_atom_angstrom": {"within 5 Å": 1.03, "beyond": 0.31}, "near_atoms_angstrom": {"F275": [0.0, 0.0, 0.0], "Hf240": [1.19, -1.38, -1.29], "W6": [-1.18, 0.1, 1.98], "Hf239": [0.13, 2.16, -1.16], "O222": [0.91, 0.51, -2.33], "O270": [-2.37, 0.74, 0.59], "O273": [1.14, -2.41, 0.37], "O237": [-1.56, 1.16, -1.96], "O255": [1.73, 2.2, 0.25], "O225": [-0.62, -1.73, -2.25], "W5": [1.43, -1.79, 2.09], "O271": [3.1, -0.14, 0.24], "W11": [0.74, 2.66, 1.93], "O268": [-0.51, 3.38, 0.5], "W17": [1.1, 0.47, 3.46], "Zr217": [-0.98, -0.02, -3.6], "O258": [-3.15, -2.06, 0.37]}}}, "electrons": {"HSE06": {"oxide_edges_nearest_the_defect_in_the_clean_stack_eV": {"valence": -3.46, "conduction": 2.1}, "those_edges_as_the_layer_of_defects_shifts_them_eV": {"valence": -3.48, "conduction": 2.08}, "peaks_that_it_adds_in_that_gap": "none found", "bader_electrons_gained_by_the_electrode": 0.5, "bader_charges": {"F275": -0.83, "Hf240": 2.76, "W6": 0.7, "Hf239": 2.77}, "their_changes_from_the_clean_stack": {"Hf240": 0.0, "W6": -0.21, "Hf239": 0.03}, "spin_on_the_near_atoms_muB": 0.0, "shift_of_the_oxide's_bands_eV_by_distance_from_that_interface": {"4 Å": -0.02, "7 Å": -0.05, "9 Å": -0.04, "12 Å": -0.03, "15 Å": -0.02}}, "LAK": {"oxide_edges_nearest_the_defect_in_the_clean_stack_eV": {"valence": -2.84, "conduction": 1.74}, "those_edges_as_the_layer_of_defects_shifts_them_eV": {"valence": -2.86, "conduction": 1.72}, "peaks_that_it_adds_in_that_gap": "none found", "bader_electrons_gained_by_the_electrode": 0.51, "bader_charges": {"F275": -0.83, "Hf240": 2.76, "W6": 0.7, "Hf239": 2.77}, "their_changes_from_the_clean_stack": {"Hf240": 0.0, "W6": -0.22, "Hf239": 0.03}, "spin_on_the_near_atoms_muB": 0.02, "shift_of_the_oxide's_bands_eV_by_distance_from_that_interface": {"4 Å": -0.02, "7 Å": -0.04, "9 Å": -0.03, "12 Å": -0.03, "15 Å": -0.02}}, "r²SCAN": {"oxide_edges_nearest_the_defect_in_the_clean_stack_eV": {"valence": -2.76, "conduction": 1.69}, "those_edges_as_the_layer_of_defects_shifts_them_eV": {"valence": -2.77, "conduction": 1.68}, "peaks_that_it_adds_in_that_gap": "none found", "bader_electrons_gained_by_the_electrode": 0.49, "bader_charges": {"F275": -0.82, "Hf240": 2.71, "W6": 0.69, "Hf239": 2.73}, "their_changes_from_the_clean_stack": {"Hf240": 0.0, "W6": -0.21, "Hf239": 0.03}, "spin_on_the_near_atoms_muB": 0.0, "shift_of_the_oxide's_bands_eV_by_distance_from_that_interface": {"4 Å": -0.01, "7 Å": -0.04, "9 Å": -0.03, "12 Å": -0.03, "15 Å": -0.02}}, "PBEsol": {"oxide_edges_nearest_the_defect_in_the_clean_stack_eV": {"valence": -2.47, "conduction": 1.4}, "those_edges_as_the_layer_of_defects_shifts_them_eV": {"valence": -2.48, "conduction": 1.39}, "peaks_that_it_adds_in_that_gap": "none found", "bader_electrons_gained_by_the_electrode": 0.46, "bader_charges": {"F275": -0.79, "Hf240": 2.6, "W6": 0.68, "Hf239": 2.61}, "their_changes_from_the_clean_stack": {"Hf240": 0.0, "W6": -0.18, "Hf239": 0.03}, "spin_on_the_near_atoms_muB": 0.0, "shift_of_the_oxide's_bands_eV_by_distance_from_that_interface": {"4 Å": 0.0, "7 Å": -0.03, "9 Å": -0.02, "12 Å": -0.02, "15 Å": -0.02}}}, "run_times": ["search of the defect's forms with the learned potential PET-MAD (274 atoms): 152 s on 16 vCPUs (Intel Xeon).", "relaxation with r²SCAN, 8 runs (274 atoms): 97 to 581 s each on 32 vCPUs (AMD EPYC, Intel Xeon).", "single point with r²SCAN, 4 runs (274 atoms): 314 to 1,209 s each on 32 vCPUs (AMD EPYC).", "relaxations with a learned potential, and not DFT (274 atoms): 15 s on one shared H100.", "single point with HSE06 (274 atoms): 322 s on one H200.", "single point with HSE06 (274 atoms): 562 s on one H100.", "single point with LAK, 2 runs (274 atoms): 2,430 to 4,591 s each on 32 vCPUs (AMD EPYC).", "single point with PBEsol, 2 runs (274 atoms): 509 to 674 s each on 32 vCPUs (AMD EPYC)."]}